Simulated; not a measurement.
{"step": "CH3CH2I* → CH3CHI* + H*", "covered_by": "acac*, 5 in the cell, or 3.1 a nm²", "abbreviations": {"acac": "acetylacetonate, C5H7O2"}, "face": "Ir(111)", "about": "Part of a network of reactions for the thermal atomic layer deposition of Ir on itself. The slab was cut from the crystal at rev-vdW-DF2's lattice (a = 3.859 Å), and is 11.1 Å thick, with its lowest 67% of atoms held. In rev-vdW-DF2's tests of this slab with Cl, CO and an adatom, a finer k-mesh than the energies' moved an energy of adsorption by up to 0.02 eV (1.0%), a wider cell (where the site was the same) by 0.05 eV (2.3%), and more held layers by 0.06 eV (2.9%), where the percentages are of those energies' mean size.", "method": "Plane-wave PAW DFT in our DFT code. rev-vdW-DF2 made the structures and vibrations, from starts that learned potentials proposed, and r²SCAN+rVV10, optB88-vdW and RPBE are single points on those structures. optB88-vdW is close kin to rev-vdW-DF2, so their agreement shows little. RPBE has no dispersion, so it binds large fragments too weakly, to the slab and to each other. A star marks what is adsorbed. Energies are electronic, with no zero-point energy unless they say so. PET-MAD ran with D3 dispersion. The slab is Ir150, with its lowest 100 atoms held, in a cell of 1.61 nm² by 30 Å, with a dipole correction. Its k-mesh is 2×2 shifted for structures and 3×3 shifted for energies, which are extrapolated from a Gaussian smearing of 0.2 eV. Each energy had a search for lower electronic states. rev-vdW-DF2's also tested for a magnet, and the other methods have spin only where it found one. In a bond or a structure the slab's atoms are marked (s) and the layer's (l), and z is from the slab's highest atom under the layer alone. Atoms count as bonded within 1.22 times the sum of their covalent radii plus 0.1 Å, and hollows of different stacking aren't told apart. Wavenumbers are with the slab held still, so by the reduced mass the stretch of a bond to one of its atoms is too low, by up to about half where that atom is much the lighter. The layer is held still too, so the stretch of a heavy atom's bond to one of its light atoms can be several times too low. The layer's copies are spectators, and whatever the equation names is added to them. Every structure has that same count, which stay whole on the slab but are arranged anew, and its energy is taken against the layer alone, as its own search arranged it, which needn't be the lowest way. What is added can squeeze the spectators into the rest of a small cell, which can cost more than on a wide face at this coverage. Only a metal atom that is added, bare or in a complex, may bond to spectators, and not if one of its ligands is their like. Any other bond to one counts as another species, and so as another step. Whether such a layer would form, or last at a process's temperature, isn't tested here. Each reactant and product is at its lowest found, in a cell of its own with the whole layer.", "the_layer_alone_in_rev-vdW-DF2": {"copies_by_their_bonds": {"C to 1 Ir; O to 1 Ir (×2)": 3, "C to 1 Ir (×2); O to 1 Ir (×2)": 2}}, "search": "The learned potential PET-MAD began 18 scans and 40 guesses with the bonds half made, tried tops in 112 further arrangements of the spectators, and refined the lowest. DFT tried 2 of its lowest paths, and a lower one may exist. Moves between sites, of the spectators too, are taken to be faster than the step.", "known_errors": ["Against 15 barriers of small molecules on Ru, Rh, Ir and NiAl, derived from measurements (three are those of functionals that match molecular beams, one of them RPBE), the mean absolute error was 0.41 eV (46% of the mean size) in rev-vdW-DF2, 0.50 (55%) in r²SCAN+rVV10, 0.35 (39%) in optB88-vdW and 0.16 (18%) in RPBE. On average rev-vdW-DF2 put the 7 from the gas 0.56 eV (77%) too low, the 5 splittings on the surface 0.29 eV (31%) too low and the 3 recombinations 0.28 eV (22%) too high. In rev-vdW-DF2, 29 differences between them of over 0.2 eV (0.87 on average) were 58% off, and 86% had the right sign. So rev-vdW-DF2 missed our pass mark (0.2 eV and 25%, with differences under 50% off and 85% right in sign). RPBE met it. Trends between faces are barely tested. No measured case had a halogen, a precursor or a large ligand, or was on Mo or a silicide.", "That check is of clean faces. Among spectators only two values were checked, water's binding among O on Ru and CO's barrier to burning among O on Rh (with 0.44 of a layer, against the measured 0.5), and the mean absolute error was 0.18 eV (20% of the mean size) in rev-vdW-DF2, 0.33 (37%) in r²SCAN+rVV10, 0.18 (21%) in optB88-vdW and 0.27 (30%) in RPBE. These are too few for a pass.", "A lower arrangement may exist. A fragment that is no step's reactant has seldom had such a start.", "Of 161 random states and tops on covered faces, a search twice as long from another seed found one lower by over 0.1 eV for 29 (18%), by 1.12 eV at most, and only a higher one for 25. It found one for 1 of the 2 that had none.", "In 14 random cases with no spin in the narrower cells, VASP's r²SCAN+rVV10 gave the saddles' heights over their two ends within 0.008 eV of this program's on average (1.0% of their mean size), and 0.04 eV at worst."], "outcome": "The top is a saddle that was converged on DFT's forces, with a negative curvature along its mode. DFT relaxations from its two sides gave the structures before and after it. Those could stop at 0.05 eV/Å, so either may be a shelf and no true minimum.", "top_above_the_reactants_eV": {"covered": {"r²SCAN+rVV10": 1.84, "optB88-vdW": 2.19, "RPBE": 3.39}, "clean": {"rev-vdW-DF2": 0.8, "r²SCAN+rVV10": 0.77, "optB88-vdW": 0.83, "RPBE": 0.98}}, "top_above_the_free_molecule_eV": {"covered": {"r²SCAN+rVV10": 1.42, "optB88-vdW": 1.68, "RPBE": 3.51, "signs": "agree"}, "clean": {"rev-vdW-DF2": -0.37, "r²SCAN+rVV10": -0.64, "optB88-vdW": -0.3, "RPBE": 0.83}}, "top_above_the_products_eV": {"covered": {"r²SCAN+rVV10": 1.43, "optB88-vdW": 1.22, "RPBE": 0.59}}, "reaction_energy_eV": {"covered": {"rev-vdW-DF2": 0.72, "r²SCAN+rVV10": 0.41, "optB88-vdW": 0.97, "RPBE": 2.8, "range": "2.39 eV, 195% of their mean size (0.56 eV without RPBE)", "signs": "agree"}}, "rise_of_the_top_from_the_clean_face_eV": {"r²SCAN+rVV10": 2.06, "optB88-vdW": 1.98, "RPBE": 2.68, "signs": "agree"}, "rates": {"about": "By transition-state theory, at kT/h over the highest in free energy of the top and the two sides, with no tunnelling, diffusion or count of equivalent paths. Where two fragments meet, a constant is per site, and is to be multiplied by both coverages. The adsorbate's atoms vibrate harmonically on a rigid slab, with imaginary modes and those under 50 cm⁻¹ raised to that, which understates the entropy of what is loosely bound. They leave out the layer's own vibrations and the entropy of its arrangements.", "°C": [200, 300, 400], "forward": {"rev-vdW-DF2_zero_point_change_to_the_top_eV": -0.15, "rev-vdW-DF2_prefactor_over_the_top_at_300_°C_per_s": "2.9e+11", "log10_rate_constant_per_s": {"rev-vdW-DF2": [-8.6, -5.1, -2.6], "r²SCAN+rVV10": [-6.6, -3.4, -1.2], "optB88-vdW": [-10.3, -6.5, -3.8], "RPBE": [-23.1, -17.0, -12.8], "range": [16.5, 13.6, 11.6], "range_without_RPBE": [3.7, 3.1, 2.6]}}, "backward": {"rev-vdW-DF2_zero_point_change_to_the_top_eV": -0.03, "rev-vdW-DF2_prefactor_over_the_top_at_300_°C_per_s": "1.1e+13", "log10_rate_constant_per_s": {"rev-vdW-DF2": [-0.6, 1.8, 3.4], "r²SCAN+rVV10": [-1.9, 0.7, 2.6], "optB88-vdW": [0.4, 2.6, 4.2], "RPBE": [7.1, 8.1, 8.9], "range": [9.0, 7.4, 6.3], "range_without_RPBE": [2.3, 1.9, 1.6]}}, "from_the_gas": {"about": "Of an ideal gas that is trapped at every collision, and then either leaves or takes this step, on 15 sites a nm². It assumes a free way to where the path begins, which may be a ready hole in the layer, so the real chance may be orders of magnitude lower.", "collisions_per_site_and_s_at_10_Pa": [6500.0, 5900.0, 5400.0], "log10_chance_per_collision_if_the_way_in_is_free": {"rev-vdW-DF2": [-21.6, -18.6, -16.4], "r²SCAN+rVV10": [-19.1, -16.5, -14.6], "optB88-vdW": [-21.9, -18.8, -16.6], "RPBE": [-41.4, -34.9, -30.3], "range": [22.3, 18.4, 15.7], "range_without_RPBE": [2.8, 2.3, 2.0]}}}, "in_rev-vdW-DF2": {"apart": {"CH3CH2I*": "it lies clear of the slab", "CH3CHI*": "C to 1 Ir; I to 1 Ir", "H*": "H to 1 Ir"}, "along_the_path": {"before": {"eV_against_the_top_on_the_structures_mesh": -1.15, "parting_C5–H6_Å": 1.1, "bonded": "no bond to the slab"}, "top": {"eV_against_the_top_on_the_structures_mesh": 0.0, "parting_C5–H6_Å": 1.32, "bonded": "C to 1 Ir; H to 1 Ir; I to 2 Ir"}, "after": {"eV_against_the_top_on_the_structures_mesh": -0.98, "parting_C5–H6_Å": 2.6, "bonded": "C to 1 Ir; H to 2 Ir; I to 2 Ir"}}, "at_the_top": {"bonds_to_the_slab_Å": {"C5–Ir(s)": [2.36], "H6–Ir(s)": [1.71], "I8–Ir(s)": [2.78, 3.02]}, "own_bonds_Å": {"C1–H2": 1.11, "C1–H3": 1.1, "C1–H4": 1.1, "C1–C5": 1.51, "C5–H6": 1.32, "C5–H7": 1.1, "C5–I8": 2.21}, "bader_charge_e": 0.16, "bader_charges_e": {"C1": 0.01, "H2": -0.03, "H3": 0.02, "H4": 0.03, "C5": -0.27, "H6": 0.07, "H7": 0.03, "I8": 0.29}, "work_function_eV": {"the_layer_alone": 3.24, "with_it": 2.73}, "wavenumbers_cm-1": "443i 57 78 105 142 162 254 293 416 517 760 950 1016 1041 1074 1224 1338 1395 1407 1743 2881 2950 2974 3026", "to_the_nearest_spectators_Å": ["H4–H(l) 1.99", "H3–H(l) 2.38", "I8–H(l) 2.63"], "structure_Å": "C1 0.00 0.00 2.88; H2 0.18 -0.11 3.97; H3 -0.75 0.79 2.71; H4 0.93 0.33 2.39; C5 -0.49 -1.30 2.29; H6 -1.39 -1.01 1.37; H7 -1.25 -1.76 2.93; I8 1.14 -2.80 2.39; Ir(s) -0.61 -1.52 -0.06; Ir(s) 0.76 -3.94 -0.11; Ir(s) 2.13 -1.57 -0.18; H(l) 1.85 2.09 2.27; H(l) -2.27 2.08 4.00; H(l) -1.38 -3.54 2.57"}}, "notes": ["CH3CH2I* is bound differently on the clean face (I to 3 Ir), so the two faces' values are of unlike states.", "Some of the clean face's values are from a cell of another width.", "In RPBE the reactant lies above the free molecule at this structure, so barriers and rates from that state mean little there."], "run_times": ["a search for a fragment's layers with the learned potential PET-MAD (276 atoms): 7,503 s on 16 vCPUs (AMD EPYC).", "anneals by molecular dynamics, and relaxations with a learned potential, and not DFT (220 atoms): 168 s on one shared H100.", "relaxations with a learned potential, and not DFT (220 atoms): 5 s on one shared H100.", "rev-vdW-DF2 relaxation of a slab in our DFT code, 5 runs (220 atoms): 433 to 1,259 s each on 16 vCPUs (AMD EPYC, Intel Xeon).", "a run of our DFT code that needed more memory (220 atoms): 724 s on 32 vCPUs (AMD EPYC).", "rev-vdW-DF2 single point on a slab in our DFT code, with a search for lower electronic states (220 atoms): 925 s on 60 vCPUs (Intel Xeon).", "a search for a fragment's poses with the learned potential PET-MAD (158 atoms): 838 s on 16 vCPUs (AMD EPYC).", "a search for a step's saddles with the learned potential PET-MAD, 2 runs (158 to 228 atoms): 1,696 to 4,236 s each on 16 vCPUs (AMD EPYC, Intel Xeon).", "a search for a fragment's poses among spectators with the learned potential PET-MAD (228 atoms): 1,144 s on 16 vCPUs (AMD EPYC).", "rev-vdW-DF2 search for a saddle and its ends in our DFT code, with the learned potential PET-MAD choosing the steps (228 atoms): 3,255 s on 16 vCPUs (AMD EPYC).", "rev-vdW-DF2 single point on a slab in our DFT code, with a search for lower electronic states, 2 runs (220 to 228 atoms): 919 to 3,268 s each on 32 vCPUs (AMD EPYC, Intel Xeon).", "r²SCAN+rVV10 single point on a slab in our DFT code, with a search for lower electronic states, 2 runs (220 to 228 atoms): 497 to 532 s each on 32 vCPUs (AMD EPYC).", "optB88-vdW single point on a slab in our DFT code, with a search for lower electronic states, 2 runs (220 to 228 atoms): 158 to 193 s each on 32 vCPUs (AMD EPYC, Intel Xeon).", "RPBE single point on a slab in our DFT code, with a search for lower electronic states, 2 runs (220 to 228 atoms): 128 to 131 s each on 32 vCPUs (AMD EPYC).", "rev-vdW-DF2 single point on a slab in our DFT code, with a search for lower electronic states (220 atoms): 176 s on 16 vCPUs (AMD EPYC).", "rev-vdW-DF2 force constants of an adsorbate by finite differences in our DFT code, 2 runs (228 atoms): 2,380 to 2,710 s each on 16 vCPUs (Intel Xeon)."]}